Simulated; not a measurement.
{"formula": "BaPtAl4", "space_group": "Pmma", "property": "optical response and colour of a metal", "method": {"name": "r²SCAN", "program": "dft", "known_error": "In our tests on 21 metals, its reflectance near 633 nm missed the measured one by 4 percentage points in the median, but by 19 to 28 in copper, TiN and AuAl₂, and in an earlier test by 38 in VN."}, "notes": ["The spectrum is that of independent particles, without local fields or spin–orbit coupling. The free electrons' damping isn't calculated, but taken as 0.1 eV. The transitions between bands are smeared by 0.1 eV, and their lifetimes, which would smooth peaks and dips, are left out.", "A reflectance is a flat surface's at normal incidence, and the colour is that of its mirror reflection in daylight. They and ε are means over polarisations. The film is free-standing and has that mean ε, and the sunlight is AM1.5G. The sphere is far smaller than the wavelength, and a value for a range is a mean over photon energy. The dip is the lowest clear local minimum from 390 to 750 nm, and its place is only rough.", "The lowest plasmon is taken as the first energy at which ε₁ rises through zero with an ε₂ under 2, or under 5 if that zero is sharp. The strongest peak of energy loss can lie far higher. Over 8 eV ε₁ often grazes zero, so the plasmon can be many eV wide, and another zero could have counted. Its energy hasn't been tested against measurement."], "values": {"unscreened_plasma_energy_of_free_electrons_eV": 3.06, "least_unscreened_plasma_energy_over_polarisations_eV": 2.42, "polarisation_of_plasmon_and_onset": "along c", "lowest_plasmon_eV": 12.65, "interband_onset_eV": null, "reflectance_percent": {"450 nm": 55, "550 nm": 52, "633 nm": 53, "650 nm": 54}, "permittivity_at_633_nm": {"ε1": 2.5, "ε2": 22}, "dip_in_reflectance": {"wavelength_nm": 520, "reflectance_percent": 52}, "interband_ε2": {"0.5 eV": 27, "0.75 eV": 27, "1 eV": 29, "1.25 eV": 26, "1.5 eV": 28, "2 eV": 21, "3 eV": 17, "5 eV": 5.8}, "colour_CIELAB": {"L*": 78, "a*": 1, "b*": -2, "C*": 2}, "sunlight_absorbed_by_an_opaque_piece_percent": 45, "daylight_through_a_10_nm_film_percent": 21, "width_of_hyperbolic_range_eV": 0.0, "absorption_of_a_small_sphere_in_water_um2_per_um3": {"400 to 700 nm": 13, "700 to 1350 nm": 4.5}, "mean_interband_ε2_from_800_to_2500_nm": 27}, "structure": {"cell": {"a": 7.901, "b": 4.166, "c": 7.984}, "sites": [["Ba", "2e", 0.25, 0, 0.4088], ["Pt", "2e", 0.25, 0, 0.8328], ["Al", "2a", 0, 0, 0], ["Al", "2f", 0.25, 0.5, 0.0584], ["Al", "4j", 0.0666, 0.5, 0.7517]], "relaxed_in": "r²SCAN", "starting_structure": "a calculated one from the Alexandria database"}, "ground_state": {"method": "r²SCAN", "program": "dft", "energy_above_hull_meV_per_atom": 54, "magnetic_order": "none"}, "notes_on_the_results": {"notes": ["The free electrons' plasma energy is 3.06 eV (2.4 along a, 2.9 along b and 3.7 along c). The plasmon is given for light polarised along c, where the crystal conducts best. That polarisation's ε₁ first rises through zero at 1.01 eV, but with an ε₂ of 29 that is too damped to count as a plasmon. The lowest zero that is sharp, or has little loss, is the plasmon at 12.65 eV.", "Up to 8 eV, the mean ε₂ of the transitions between bands has a local peak of 30 at 0.9 eV. For light polarised along c, the ε₂ of the transitions between bands is already over 1 at 0.3 eV, the lowest energy that is looked at, so no onset is given. A clear window, in which it stays under 1 just above the plasmon, is looked for only where the plasmon lies under 5 eV.", "At 633 nm, by axis, ε is −0.72 + 27i along a, 7.5 + 23i along b and 0.84 + 14i along c. Depending on the polarisation, it reflects 59% along a, 52% along b and 47% along c, a contrast of 12 points.", "The absorption of a small sphere of it in water has no strong, clear peak between 0.5 and 5 eV, but rises to 92 μm² per μm³ by 5 eV. The sphere's plasmon needs ε₁ near −3.5 and a small ε₂.", "From 1.20 eV to 2.02 eV, ε₁ is negative for one polarisation and positive for another, and that is the widest of several such stretches. But to count as hyperbolic it has to be larger in size than ε₂ in both, and no such range is 0.05 eV wide. Within that stretch it comes nearest at 1.52 eV, where ε is 19 + 42i along a, 14 + 25i along b and −3.4 + 21i along c."]}, "run_times": {"this_property": ["r²SCAN single point with independent-particle optics (12 atoms, 224 k-points, 112-point k-mesh for the optics, 137 bands, k·p interpolation between the k-points): 84 s on 4 vCPUs (AMD EPYC)."]}}